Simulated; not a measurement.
{"formula": "Ni3Ir", "space_group": "Pmm2", "property": "magnetocrystalline anisotropy and orbital moments", "method": {"name": "r²SCAN with spin–orbit coupling, in the projected form, by second variation, summed by tetrahedra", "program": "dft", "known_error": "On 20 ferromagnetic metals in our tests, given their measured structures and orders, it had the measured easy direction for 16 and the anisotropy constant within a factor of two for 10, but another order can reverse its sign. r²SCAN has no unique form for spins that can tilt. On 60 random magnets with small cells, in the DFT code but with smearing, older PAW data and coarser k-meshes, the spin–orbit part in its multicollinear form, which we trust less, differed from the projected form's by a median of 21%, and had the other sign for 6. In the projected form, second variation came within 10% of self-consistent runs for 56 of the 58 of those that had both."}, "notes": ["The anisotropy is for 0 K, and includes the dipolar energy. We haven't tested the orbital moments against measurements.", "An element's sites are numbered as they come in the structure.", "The remaining notes are on the crystal's structure and ground state.", "r²SCAN can give a metal moments that are too large, or that the real one lacks, and can choose the wrong order."], "caution": "Some of these results are doubtful; see the notes after them.", "structure": {"cell": {"a": 2.587, "b": 4.138, "c": 4.363}, "sites": [["Ni", "1a", 0, 0, 0], ["Ni", "1b", 0, 0.5, 0.328], ["Ni", "1c", 0.5, 0, 0.4915], ["Ir", "1d", 0.5, 0.5, 0.8295]], "relaxed_in": "r²SCAN", "starting_structure": "a calculated one from the Alexandria database"}, "values": {"anisotropy_constant_MJ_per_m3": 0.47, "anisotropy_energy_meV_per_magnetic_atom": 0.034, "hard_axis": "a", "direction_is_clear_of_the_k_point_error": false, "spin_magnetisation_T": 0.71, "orbital_moments_μB": {"spins along c": {"Ni1": 0.015, "Ni2": 0.069, "Ni3": 0.059, "Ir": 0.113}, "spins along b": {"Ni1": 0.056, "Ni2": 0.03, "Ni3": 0.061, "Ir": 0.08}}}, "ground_state": {"method": "r²SCAN", "program": "dft", "energy_above_hull_meV_per_atom": 59, "magnetic_order": "ferromagnetic"}, "notes_on_the_results": {"notes": ["Spin–orbit coupling is added to the collinear state by second variation. In r²SCAN the spin moments within atomic spheres are Ni1 0.84, Ni2 0.62, Ni3 0.90, Ir 0.65 μB. The magnetic atoms are taken to be those of Ni1, Ni2, Ni3 and Ir.", "The easiest direction comes out as c. Spins along b cost 0.034 meV per magnetic atom more, and along a, the hardest, 1.327. The barrier between the first two is K = 0.47 MJ/m³, to within about 0.30 from the k-points and how they are summed. K is too near its error, so which direction is easier isn't settled.", "In meV per magnetic atom, the energy along b less that along c is made of +0.0223 from spin–orbit coupling in second variation with smearing, +0.0115 from removing the smearing and +0.0002 from the dipolar fields between the atoms (without a sample's shape). Half the change in each element's spin–orbit energy is Ni +0.1106, Ir −0.0715. That splits what two elements cause together equally between them, and would add up to the first part if second order were exact. The shares leave out what removing the smearing adds, so they are at best a rough guide to which element causes the anisotropy.", "Orbital moments are means over a site's atoms, projected on orthogonalised (Löwdin) atomic orbitals, in second variation, and positive where parallel to the atom's spin.", "The anisotropy field 2|K|/M would be 1.66 T and the hardness 1.08, but no field, magnetic hardness or energy product is given as a value, since K's sign isn't settled.", "The elements' parts nearly cancel, so second variation may be far off a self-consistent result.", "The dipolar part is summed over the spin density of the run without spin–orbit coupling. It leaves out each atom's field on itself, taking an atom to be all the points that lie nearest to it.", "In its projected form, r²SCAN sees the spin density only along the direction that is being tested, so a tilt of the spins away from that direction has no exchange field.", "The finest k-mesh has 23,328 points. The directions' energies are summed on it by tetrahedra, which have no smearing but converge more slowly with the k-mesh. The density, the spin and orbital moments and the elements' shares have a Gaussian smearing of 0.1 eV. The PAW data and the cutoff, of 627 eV, are the defaults of the DFT code.", "The remaining notes are on the crystal's structure and ground state.", "Another structure of this formula, one from Alexandria in space group Pnma, lies 44 meV per atom below the crystal."]}, "run_times": {"this_property": ["r²SCAN single point (4 atoms, 864 k-points, spin-polarised): 29 s on 4 vCPUs (Intel Xeon).", "NumPy and SciPy, dipolar sum over the spin density: 1 s on 4 vCPUs (Intel Xeon).", "r²SCAN single point with force-theorem magnetic anisotropy, continued from the converged state, 2 runs (4 atoms, 864 k-points, spin-polarised): 2.9 min (6,912-point k-mesh for the non-self-consistent bands) and 7.3 min (23,328-point k-mesh for the non-self-consistent bands) on 4 vCPUs (Intel Xeon).", "Together these used 43 vCPU-minutes."]}}